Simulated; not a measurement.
{"formula": "BaGeSiS4", "space_group": "P2_1/m", "property": "point defect", "of": {"defect": "S vacancy", "site": ["S", "4f", 0.2857, 0.5049, 0.5933]}, "method": {"name": "r²SCAN+rVV10 supercell at one k-point, searched from several starting structures in PBEsol, corrected for its size, and set against HSE06's band edges", "program": "VASP 6.6.1, with our DFT code for the band edges and the permittivity, and pydefect 0.10.1 for the correction", "known_error": "Seven anion vacancies' levels were 0.6 eV from measured ones on average; formation energies were 0.5 eV off for Schottky and Frenkel pairs, nearly all in halides, and a like calculation of neutral oxygen vacancies was 0.8 eV off."}, "notes": ["The remaining notes are on the crystal's structure and ground state.", "The gap in r²SCAN+rVV10 is typically 20 to 30% too narrow, by our tests."], "caution": "Some of these results are doubtful; see the notes after them.", "values": {"host_band_gap_eV": 3.4, "stable_charges": [2, 0, -1, -2], "further_charges_may_be_stable": true, "transition_levels": [{"charges": "+2/0", "above_valence_band_eV": 1.26, "below_conduction_band_eV": 2.14}, {"charges": "0/-1", "above_valence_band_eV": 2.83, "below_conduction_band_eV": 0.57}, {"charges": "-1/-2", "above_valence_band_eV": 3.2, "below_conduction_band_eV": 0.2}], "formation_energy_with_fermi_level_at_valence_band_top_eV": {"+2": -0.81, "+1": 1.05, "0": 1.72, "-1": 4.55, "-2": 7.75}, "formation_energy_with_fermi_level_in_mid_gap_eV": 1.72, "growth_for_these_energies": {"favours_the_defect": "most", "chemical_potentials_from_elements_at_0_K_eV": {"S": -0.63}, "in_equilibrium_with": ["the phases into which the crystal would decompose, in its place", "elemental Ge", "solid BaSi₂S₅ (structure by analogy)", "solid Ba₂SiS₄ (structure by analogy)"]}, "unpaired_electrons": {"+2": 0, "0": 0, "-1": 1, "-2": 0}, "capture_of_a_carrier": {"charge_before": -1, "captures": "hole", "zero_phonon_line_eV": 2.83, "relaxation_energy_eV": 0.92, "mean_phonon_energy_meV": 27, "huang_rhys_factor": 33.7, "classical_barrier_to_nonradiative_capture_eV": 0.98, "emission_peak_if_radiative_eV": 1.9, "emission_width_at_300_K_eV": 0.54}}, "structure": {"cell": {"a": 7.4, "b": 6.544, "c": 7.726, "beta": 108.05}, "sites": [["Ba", "2e", 0.0119, 0.25, 0.2468], ["Ge", "2e", 0.4877, 0.25, 0.2361], ["Si", "2e", 0.3089, 0.25, 0.7722], ["S", "2e", 0.0718, 0.25, 0.8645], ["S", "2e", 0.585, 0.25, 0.9694], ["S", "4f", 0.2857, 0.5049, 0.5933]], "relaxed_in": "r²SCAN+rVV10", "starting_structure": "a calculated one from the Alexandria database"}, "ground_state": {"method": "r²SCAN+rVV10", "program": "our DFT code", "energy_above_hull_meV_per_atom": 30, "magnetic_order": "none"}, "notes_on_the_results": {"notes": ["Charges from +2 to −2 were calculated, in a supercell of 56 atoms whose images lie 11.0 Å apart. There, at one k-point, VASP relaxed 15 defect structures with PBEsol, and then, with r²SCAN+rVV10, the best at each charge that the defect held. A relaxation stops, often at its first step in the second functional, once it is predicted to gain under 4 meV more in the first or 8 meV in the second, and that gain is counted. One that runs out of steps may have up to 50 meV left. The size correction (after Kumagai and Oba) uses a static permittivity of 7.6 to 13.4 by axis. Of three sites it is on the one that is lowest at a charge of +2, by 1.02 and 1.16 eV in PBEsol. Its other charges were started only there, and on another site its levels may differ.", "Aligned by the mean electrostatic potential, HSE06's valence-band top lies 0.39 eV below r²SCAN+rVV10's, and its conduction-band bottom 0.25 eV above r²SCAN+rVV10's, whose gap is 2.76 eV with the supercell's settings. Unless it is said below, a deep level stays put while those edges move, so its depth changes by that edge's shift.", "The level (+2/0) takes more than one electron at once (negative U), and there the charge +1 lies 0.59 eV higher.", "At a charge of +2, one Si atom nearby moves 1.1 Å away from the site, and then has 4 S at 2.07 to 2.29 Å. At a charge of 0, its nearest Si (at first 2.14 Å away) moves about 0.2 Å inwards, and its nearest Ge (at first 2.40 Å away) moves about 0.45 Å inwards. At a charge of −1, with one unpaired electron and 57% of the atoms' spin on one Ge, one Ge atom nearby moves 1.0 Å towards the site, and then has 1 S at 2.42 Å and 1 Si at 2.44 Å. At a charge of −2, one Ge atom nearby moves 1.1 Å towards the site, and then has 1 Si at 2.33 Å and 1 S at 2.51 Å.", "These energies put the crystal 30 meV per atom above its competing phases, so the chemical potentials are those at which those phases coexist.", "At a charge of −1 the defect can capture a hole from the valence-band top, which frees 2.83 eV. The atoms then move, by 6.9 amu^½ Å in mass-weighted distance, and give 0.92 eV to phonons, so the emission peaks at 1.90 eV. Of that relaxation, 0.17 eV is the correction for the cell's size, mostly for the ions' polarisation beyond it. The motion and its forces are only those within the cell. By the forces that set off that motion, the phonons' mean energy is 27 meV, and so the Huang–Rhys factor is 34. That makes the band 0.37 eV wide at half its height in the cold, and 0.54 eV at 300 K. The two states' parabolas cross 0.98 eV up, which is the classical barrier to capture without light. Any error in HSE06's gap passes into these energies. Stiff modes rule the phonons' mean energy, so the Huang–Rhys factor is a lower bound. The hole is taken from its band's edge, though by this method it first traps itself in this crystal, by 0.30 eV, which would lower the zero-phonon line by as much. In our tests in GaN, this method's emission peaks were 0.15 to 0.9 eV too low.", "So near the conduction-band bottom, and at so high a charge, (−1/−2) may not lie in the gap at all, given the error of the correction for the cell's size.", "A separate search, for the crystal's doping limits, found this defect lower, with a formation energy at the valence-band top of 7.19 eV at a charge of −2, though perhaps on another site. So a stable charge or a level may be missing or wrong here.", "With the Fermi level less than 0.40 eV above the valence-band top its energy is below zero, so it would form until it had pushed the Fermi level back.", "The level (−1/−2) lies inside r²SCAN's own conduction band, and would leave the gap if it moved with that edge to HSE06's. By this method, the last electron at a charge of −2 is bound hardly more deeply, if at all, than one that traps itself in the perfect crystal, which gains 0.25 eV with its self-interaction avoided. So it may belong or pass to the host, and that charge may not be stable. Only the nearest neighbours are listed, so longer bonds may be left out. HSE06 often makes so wide a gap too narrow, by a few tenths of an eV or, in the widest, by over 2 eV, so levels may lie further from one edge or both than is given, and one just inside the true gap may be missed. The edges' error also passes into the formation energies of charged states, and of those with a shallow or localised carrier."]}, "run_times": {"this_property": ["Our DFT code, r²SCAN single point (14 atoms, 24 k-points): 8 s on 4 vCPUs (Intel Xeon).", "Our DFT code, r²SCAN single point (14 atoms, 120 k-points): 7 s on 16 vCPUs (Intel Xeon).", "Our DFT code, r²SCAN single point with band energies, 2 runs (14 atoms, 24 k-points): 7 s (bands at 40 k-points) and 20 s (bands at 85 k-points) on 16 vCPUs (Intel Xeon).", "Our DFT code, r²SCAN single point with band energies, 3 runs (14 atoms): from 15 s (24 k-points, bands at 20 k-points) to 22 s (24 k-points, bands at 36 k-points) on 4 vCPUs (Intel Xeon), summing to 54 s.", "Our DFT code, HSE06 single point with band energies (14 atoms, 24 k-points, bands at 4 k-points): 6.1 min on 16 vCPUs (Intel Xeon).", "Our DFT code, r²SCAN DFPT Γ-point phonons, permittivity and Born charges with their ground state (14 atoms, 40 k-points, 144-point k-mesh for the field's response in a reduced basis): 6.1 min on 16 vCPUs (Intel Xeon).", "pydefect, finite-size charge corrections, 17 runs: 2 to 3 s each on 4 vCPUs (AMD EPYC), summing to 43 s.", "Its runs, timed or not, include those on the perfect crystal, and any on an element, but not those behind its hull of competing phases."]}}